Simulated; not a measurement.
{"property": "capture of carriers at a defect's level", "host": "hafnon, HfSiO₄", "formula": "HfSiO4", "space_group": "I4_1/amd", "defect": "a vacancy of Si", "symbol": "v_Si", "level": "(+2/+1)", "method": "Every value is calculated by DFT, and not measured, in our plane-wave PAW DFT code. Each is under its method's name: the screened hybrid HSE06; DD-r²SCAN, which is r²SCAN with a share of 1/ε∞ = 0.269 of unscreened exact exchange; the middle-range hybrid HISS; or plain r²SCAN, whose gap is too narrow. The cell has 180 sites, on r²SCAN's lattice, with one mean-value k-point and smooth cutoffs centred on 510 eV (HSE06 and HISS) and 540 eV (DD-r²SCAN and r²SCAN). Each charge's start came from a search of many sites, shapes and spins in r²SCAN and HSE06, on an earlier build. HSE06 relaxed those starts. To find two states that a downhill path joins, one charge's structure is then given the other charge and relaxed. Each method relaxed both states at those spins, and followed each along the line through the minima, with closed shells kept unpolarised. Lower electronic states were searched for at both minima's structures, and not at the other points. The points take a looser SCF tolerance than the default, which moved a test's energy by under 0.2 meV. Where the carrier leaves its orbital on the defect, the difference of the two curves is extended as a straight line. Levels have Kumagai and Oba's correction (Phys. Rev. B 89, 195205), and count from that method's own band edges. The ions beyond the cell are added, as a second vibration that a point charge displaces, to the relaxation energies, Huang–Rhys factors, light, barriers and cross-sections. Cross-sections follow Alkauskas, Yan and Van de Walle (Phys. Rev. B 90, 075202), on each method's anharmonic curves. All take HSE06's electron–phonon coupling with the bands within 26 meV of the edge, uncorrected for the cell's charge, and a point charge's Sommerfeld factor at HSE06's harmonic mean mass. That analysis is by our own code. There is no spin–orbit coupling, dispersion term, vibrational entropy or narrowing of the gap by vibrations.", "lab_check": {"result": "This kind missed most of the marks that were set before it was compared with measurements. Only its levels passed. The figures are HSE06's, mostly for Si, Ge and GaN, and no gate oxide or silicon nitride was checked.", "levels": "Passed in HSE06 and DD-r²SCAN, and missed in the other two. 55 of 57 were found, and missed by 0.13 eV on average (10% of the gap), and by up to 0.67. DD-r²SCAN's missed by 0.13, HISS's by 0.18 and r²SCAN's by 0.28. Differences within a host missed by 0.14 eV, which is 90% of their mean size, though those over 0.2 eV had the right sign in 93% of pairs. The only three in oxides (Ga₂O₃ and ZnO) were all about 0.4 eV too shallow (34 to 71% of their depth). HSE06's gaps of GaN and AlN are 8% too narrow, and the other hybrids' 5 to 16% too wide. Oxides' gaps may be further off.", "relaxation_energies": "Missed. 20 were too large by 0.17 eV on average (53% of the measured mean), as an offset and not a factor, and the other hybrids' were larger still. In GaN about 0.07 eV of that comes from how the measured ones are defined. Changes within a host were good to 28%, and those over 0.1 eV had the right sign in 96% of pairs. Ten phonon energies were 37% too low, largely as they leave out the ions beyond the cell.", "light": "Missed. All 16 energies were too low, by 0.45 eV on average (17%; DD-r²SCAN's missed by 12% and HISS's by 11%) and by up to 1.3 in ZnO, though changes over 0.2 eV within a host all had the right sign. Ten widths in GaN were within 11% on average, but their order was unreliable.", "cross_sections": "Missed badly. 30 of 44 got a value. The 16 that release under three times their relaxation energy were off by a median factor of 10, and by up to 10⁵. The other 14 were off by a median factor of about 6,000, and by up to 10¹⁰ or more, nearly all too low, as were all 7 at attractive centres.", "barriers": "Missed. The cross-sections' own had a value for only 11, which missed by 0.02 eV on average, or as much as their size. Of the 16 classical barriers on the curves, 8 were under 0.1 eV, and the rest were 0.12 to 2.3 eV. So a high barrier or a small cross-section here doesn't show that the real capture is slow."}, "known_error": "A random sample, of 69 levels of 25 defects, was repeated in HSE06 in a cell about twice as large, at one k-point. In gaps over 2 eV the levels moved by 0.3% of the gap on average, the relaxation energies by 1.5% of their mean and the barriers by 5% of theirs. In narrower gaps those were 1.3%, 7% and 27%, the last mostly in a few cases. Cross-sections typically moved under twofold, but at worst by over 10⁵ (in Ge). By the later, fuller set of those repeats, about one in nine distances between the minima, and one in seven Huang–Rhys factors, moved by 10% or more. Searching 26 crossings in all coordinates changed their barriers by about 20% of their mean, and lowered 5 by over 0.1 eV. In a small cell, VASP's HSE06 repeated 172 sums of the two relaxation energies to 0.3% of their mean in the wider gaps, and to 0.5% in the narrower. In one more it ended in another electronic state, and was 55% higher. A barrier that rests on an extended curve is rough. Searching 61 defects again, with three times the random moves, found a lower state at 7 of their 183 stable charges (4%).", "definitions": "Q is the mass-weighted distance along the straight line from the higher charge's minimum (x = 0) to the lower's (x = 1). A charge's relaxation energy is its energy at the other's structure above its own minimum. Its phonon energy is from the cell's curvature along Q about that minimum, and its Huang–Rhys factor counts the phonons in its relaxation. A barrier on the curves is the least classical energy at which the two states meet, with the carrier at its band's edge. Tunnelling or a crossing off the line can make a real activation energy far lower, and a repulsive centre's field adds to it. Marcus's is (released − λ)²/4λ, for the mean relaxation energy λ, where the two are within twofold. A capture is inverted if it releases more than the final charge's relaxation energy. Light's energies are vertical ones, between the level and that band's edge. They're given where they lie in the gap and both charges keep the carrier on the defect, and don't show that it glows. A width is at half height, for a Gaussian. It takes one vibration along the line for all those in the cell, and so is narrower than they would give wherever soft and stiff ones both take part. A cross-section is for direct capture by many phonons alone, into one final structure, and is the coefficient over √(3kT/m), with the density-of-states mass. It leaves out capture through excited or hydrogen-like states, other vibrations, Auger capture and light, so a real one can be far larger. The carrier is taken to be in its band, though many oxides trap holes by themselves. A host's atom between the sites, with an empty site beside it, has sometimes just swung aside by about 1 Å, with its bonds whole. A small v is a vacancy.", "notes_with_values_in_HSE06_unless_they_name_another_method": ["Some of these results are doubtful; see the notes after them."], "band_gap_eV": {"HSE06": 7.24, "DD-r²SCAN": 8.59, "HISS": 8.21, "r²SCAN": 5.99}, "level_above_valence_band_eV": {"HSE06": 0.54, "DD-r²SCAN": 1.38, "HISS": 1.16, "r²SCAN": 0.16}, "distance_between_the_minima_u½Å": {"HSE06": 2.83, "DD-r²SCAN": 3.33, "HISS": 3.37, "r²SCAN": 5.4}, "longest_move_of_an_atom_Å": {"HSE06": 0.15, "DD-r²SCAN": 0.17, "HISS": 0.18, "r²SCAN": 0.84}, "part_of_each_relaxation_energy_from_ions_beyond_the_cell_eV": 0.31, "states": [{"charge": 2, "net_spin_μB": 4, "structure_in_HSE06": "One Si lies between the sites, with 5 O at 1.64 to 1.86 Å. A 4-fold site of Si is empty, 1.48 Å from the Si. A 4-fold site of Si is empty, 2.14 Å from the Si. The two empty sites are 3.61 Å apart. Of the host's other atoms, these have drawn together: O–O from 2.43 to 1.30 Å.", "relaxation_is_a_rough_one_from_an_extended_curve_in": "r²SCAN", "relaxation_energy_eV": {"HSE06": 1.1, "DD-r²SCAN": 1.4, "HISS": 1.47, "r²SCAN": 1.11}, "phonon_energy_meV": {"HSE06": 29, "DD-r²SCAN": 29, "HISS": 29, "r²SCAN": 21}, "Huang_Rhys_factor": {"HSE06": 31.0, "DD-r²SCAN": 41.0, "HISS": 43.0, "r²SCAN": 41.0}}, {"charge": 1, "net_spin_μB": 3, "structure_in_HSE06": "One Si lies between the sites, with 5 O at 1.65 to 1.78 Å. A 4-fold site of Si is empty, 1.48 Å from the Si. A 4-fold site of Si is empty, 2.15 Å from the Si. The two empty sites are 3.61 Å apart. Of the host's other atoms, these have drawn together: O–O from 2.43 to 1.30 Å.", "relaxation_energy_eV": {"HSE06": 1.16, "DD-r²SCAN": 1.4, "HISS": 1.49, "r²SCAN": 1.09}, "phonon_energy_meV": {"HSE06": 32, "DD-r²SCAN": 31, "HISS": 32, "r²SCAN": 32}, "Huang_Rhys_factor": {"HSE06": 30.0, "DD-r²SCAN": 38.0, "HISS": 40.0, "r²SCAN": 28.0}}], "electron_capture": {"reaction": "v_Si(+2) + e⁻ → v_Si(+1)", "centre": "attractive", "energy_released_eV": {"HSE06": 6.71, "DD-r²SCAN": 7.2, "HISS": 7.05, "r²SCAN": 5.84}, "barrier_rests_on_an_extended_curve_in": "HSE06, DD-r²SCAN and HISS", "barrier_on_the_curves_eV": {"HSE06": "over 2.5", "DD-r²SCAN": "over 2.5", "HISS": "over 2.5", "r²SCAN": "not found, as the level stops moving"}, "Marcus's_barrier_eV": {"HSE06": "over 2.5", "DD-r²SCAN": "over 2.5", "HISS": "over 2.5", "r²SCAN": "over 2.5"}, "emitted_light_eV": {"HSE06": 5.55, "DD-r²SCAN": 5.8, "HISS": 5.55, "r²SCAN": 4.75}, "its_width_at_0_K_eV": {"HSE06": 0.54, "DD-r²SCAN": 0.51, "HISS": 0.55, "r²SCAN": 0.42}, "doubts_on_the_cross_section": "In HSE06 the capture releases over three times its relaxation energy, where one vibration gives far too little, and other routes usually take over. The coupling is that of one of several orbitals of nearly the same energy, so the carrier's own may differ. An attractive centre often captures much faster through its hydrogen-like states.", "direct_multiphonon_cross_section_at_300_K_cm²": {"HSE06": "under 1e-24", "DD-r²SCAN": "under 1e-24", "HISS": "under 1e-24"}, "in_HSE06": {"coupling_eV_per_u½Å": 0.029, "coupling_taken_at": "v_Si(+1)", "Sommerfeld_factor_at_300_K": 45.0}}, "hole_capture": {"reaction": "v_Si(+1) + h⁺ → v_Si(+2)", "centre": "repulsive", "energy_released_eV": {"HSE06": 0.54, "DD-r²SCAN": 1.38, "HISS": 1.16, "r²SCAN": 0.16}, "barrier_rests_on_an_extended_curve_in": "r²SCAN", "barrier_on_the_curves_eV": {"HSE06": 0.08, "DD-r²SCAN": 0.0, "HISS": 0.02}, "Marcus's_barrier_eV": {"HSE06": 0.08, "DD-r²SCAN": 0.0, "HISS": 0.02, "r²SCAN": 0.2}, "absorbed_light_that_frees_the_carrier_eV": {"HSE06": 1.7, "DD-r²SCAN": 2.79, "HISS": 2.65, "r²SCAN": 1.24}, "doubts_on_the_cross_section": "With the coupling at v_Si(+1) instead, HSE06 gives 4.6e-21 cm².", "direct_multiphonon_cross_section_at_300_K_cm²": {"HSE06": 8.3e-23, "DD-r²SCAN": 2.2e-21, "HISS": 1e-21}, "its_range_among_the_hybrids_in_decades": 1.4, "in_HSE06": {"coupling_eV_per_u½Å": 0.0005, "coupling_taken_at": "v_Si(+2)", "Sommerfeld_factor_at_300_K": 0.00016, "coefficient_at_300_K_cm³_per_s": 5.1e-16, "cross_section_cm²": {"150 K": 2.6e-24, "450 K": 4.6e-22}, "its_activation_energy_near_300_K_eV": 0.12}}, "agreement_between_methods": {"the_level_lies": {"in the gap's lower half": "HSE06, DD-r²SCAN, HISS and r²SCAN"}, "the_lower_barrier_on_the_curves_is": {"the hole's": "HSE06, DD-r²SCAN and HISS"}, "the_electron's_capture_is": {"inverted": "HSE06, DD-r²SCAN, HISS and r²SCAN"}, "the_hole's_capture_is": {"not inverted": "HSE06, DD-r²SCAN, HISS and r²SCAN"}, "range_of_λ_among_the_hybrids_as_percent_of_its_mean": 26}, "atoms_in_HSE06": {"orbital_that_takes_the_carrier": "By Löwdin's projections at x = 0.5 and one k-point, which can make like atoms differ, it has 37% on O6 (mostly p), 35% on O7 (mostly p) and 9% on O3 (mostly p), and 1% on the half of the atoms that is furthest from the defect.", "bonds_and_near_distances_that_change_most_Å_from_+2_to_+1": ["O7–O6 2.347 → 2.143", "Hf2–O3 2.260 → 2.118", "Hf3–O2 2.264 → 2.148", "O6–Hf1 2.304 → 2.199", "O7–Hf1 2.302 → 2.199", "O8–O3 2.592 → 2.505", "Hf4–O1 2.927 → 2.842", "O6–Si1 1.860 → 1.778", "O2–O6 2.504 → 2.571"], "shortest_distances_between_a_vacancy's_neighbours_Å": ["O–O 1.30 → 1.30 (2.43 in the perfect crystal)", "O–O 2.35 → 2.14 (2.43 in the perfect crystal)", "O–O 2.32 → 2.31 (2.43 in the perfect crystal)", "O–O 2.50 → 2.57 (2.75 in the perfect crystal)", "O–O 2.51 → 2.57 (2.75 in the perfect crystal)", "O–O 2.59 → 2.50 (2.43 in the perfect crystal)"], "columns": "atom | place at x = 0, in Å from the defect's middle | move to x = 1, in Å | moments at x = 0 and 1, in μB | Bader charges likewise", "nearest_atoms": ["Si1 | -0.18 0.00 0.14 | 0.03 0.00 0.09 | 0.03 0.01 | 3.30 3.31", "O1 | 2.33 0.00 -1.73 | 0.05 0.00 -0.10 | 0.54 0.50 | -0.32 -0.34", "O2 | 1.03 0.00 -1.77 | 0.06 0.00 -0.14 | 0.46 0.45 | -0.45 -0.41", "O3 | -0.29 0.00 1.78 | -0.10 0.00 0.08 | 0.20 0.04 | -1.40 -1.49", "O4 | -1.11 1.16 -0.59 | 0.02 -0.01 0.02 | 0.01 0.01 | -1.50 -1.49", "O5 | -1.11 -1.16 -0.59 | 0.02 0.01 0.02 | 0.01 0.01 | -1.50 -1.49", "O6 | 1.24 -1.17 0.43 | 0.03 0.10 -0.01 | 0.78 0.43 | -0.89 -1.17", "O7 | 1.24 1.18 0.43 | 0.02 -0.10 -0.01 | 0.78 0.45 | -0.89 -1.16", "O8 | -2.87 -0.01 2.01 | -0.02 0.00 0.01 | 0.81 0.81 | -0.77 -0.77", "Hf1 | 1.79 0.00 2.33 | -0.07 0.00 -0.04 | 0.01 0.00 | 2.82 2.81", "Hf2 | -1.53 0.00 3.67 | 0.00 0.00 -0.02 | 0.02 0.01 | 2.87 2.87", "Hf3 | 1.72 0.00 -3.92 | 0.02 0.00 -0.03 | 0.01 0.00 | 2.83 2.81", "Hf4 | 5.20 0.01 -2.31 | -0.02 0.00 0.00 | 0.00 0.00 | 2.83 2.83"]}, "curves_in_HSE06": {"columns": "x | Q in u½Å | the cell's energy in eV above its own minimum, of v_Si(+2) | of v_Si(+1). Brackets mark a point that the curve leaves out, as one charge's electrons are changing their state there or before it, and a dash one that wasn't obtained.", "points": ["-1.87 | -5.29 | 2.594 | –", "-1.36 | -3.84 | 1.391 | (3.780)", "-0.87 | -2.47 | 0.592 | 2.679", "-0.41 | -1.17 | 0.136 | 1.626", "0.00 | 0.00 | 0.000 | 0.853", "0.25 | 0.71 | 0.051 | 0.494", "0.50 | 1.41 | 0.204 | 0.226", "0.75 | 2.12 | 0.459 | 0.058", "1.00 | 2.83 | 0.799 | 0.000", "1.39 | 3.93 | (1.087) | 0.155", "1.76 | 4.98 | – | 0.619", "2.12 | 6.01 | – | 1.420", "2.49 | 7.05 | – | 2.623"]}, "host_crystal": {"primitive_cell_Å": ["3.2906 3.2906 2.9854", "-3.2906 -3.2906 2.9854", "3.2906 -3.2906 -2.9854"], "supercell_matrix": [[3, 1, 1], [-1, 0, 2], [-2, -3, -2]], "nearest_image_Å": 13.7, "means_over_directions_in_r²SCAN": {"optical_permittivity": 3.72, "static_permittivity": 11.6, "mean_longitudinal_optical_phonon_meV": 95}, "masses_of_one_band_and_valley_in_HSE06": {"electron": {"density_of_states": 6.1, "harmonic_mean": 2.6}, "hole": {"density_of_states": 3.6, "harmonic_mean": 2.3}}}, "notes_on_the_results": {"notes_with_values_in_HSE06_unless_they_name_another_method": ["The search for starts, in HSE06 or r²SCAN, met a state well under its own lowest v_Si(+2), at this charge or another, in which the host had rearranged further or another defect had formed. That state wasn't taken as a start.", "This v_Si(+1) lies 1.54 eV above the lowest that was found at that charge, and so is metastable. The level between the two charges' lowest states is at -1.00 eV from the valence band's edge.", "The search for starts, in HSE06 or r²SCAN, met a state well under its own lowest v_Si(+1), at this charge or another, in which the host had rearranged further or another defect had formed. That state wasn't taken as a start.", "In r²SCAN an atom ended over 0.25 Å from its start, so the values are for another structure than HSE06's.", "In r²SCAN the level stops moving along the line before it reaches the conduction band. An excited state, which an extended curve may follow, or other motions could still take it there, so this doesn't show that electrons are captured slowly.", "In r²SCAN an atom moves by over 0.6 Å, so one straight vibration describes the change only roughly."]}, "run_times": ["HSE06 relaxation and search for lower electronic states in our DFT code, 3 runs (179 atoms): 39 to 42 s each on one H200.", "HSE06 in our DFT code: both charges' relaxations, the points of both curves, and the searches for lower electronic states (179 atoms): 336 s on one H200.", "HSE06 relaxation of the perfect supercell, and band edges in the primitive cell, in our DFT code (180 atoms): 23 s on one H200.", "HSE06 electron–phonon couplings with the band edges in our DFT code (179 atoms): 344 s on one H200.", "DD-r²SCAN in our DFT code: both charges' relaxations, the points of both curves, and the searches for lower electronic states (179 atoms): 571 s on one H200.", "DD-r²SCAN relaxation of the perfect supercell, and band edges in the primitive cell, in our DFT code (180 atoms): 21 s on one H200.", "HISS in our DFT code: both charges' relaxations, the points of both curves, and the searches for lower electronic states (179 atoms): 501 s on one H200.", "HISS relaxation of the perfect supercell, and band edges in the primitive cell, in our DFT code (180 atoms): 57 s on one H200.", "r²SCAN in our DFT code: both charges' relaxations, the points of both curves, and the searches for lower electronic states (179 atoms): 2,060 s on 32 vCPUs (AMD EPYC).", "r²SCAN relaxation of the perfect supercell, and band edges in the primitive cell, in our DFT code (180 atoms): 29 s on 32 vCPUs (AMD EPYC)."]}